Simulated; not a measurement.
{"formula": "Sc2S3", "space_group": "P-1", "property": "point defect", "of": {"defect": "Zn on Sc's site", "site": ["Sc", "2i", 0.3324, 0.3327, 0]}, "method": {"name": "r²SCAN supercell at one k-point, searched from several starting structures in PBEsol, corrected for its size, and set against HSE06's band edges", "program": "VASP 6.6.1, with our DFT code for the band edges and the permittivity, and pydefect 0.10.1 for the correction", "known_error": "Twenty-four acceptors' levels were 0.26 eV from measured ones on average, and mostly too deep; formation energies were 0.5 eV off for Schottky and Frenkel pairs, nearly all in halides, and a like calculation of neutral oxygen vacancies was 0.8 eV off."}, "notes": ["This Zn has no valence electron left to give once the defect's charge is −1, so at +1 the further holes are on the host's atoms. Only the nearest neighbours are listed, so longer bonds may be left out.", "The remaining notes are on the crystal's structure and ground state.", "The gap in r²SCAN is typically 20 to 30% too narrow, by our tests."], "caution": "Some of these results are doubtful; see the notes after them.", "structure": {"cell": {"a": 6.41, "b": 6.409, "c": 12.266, "alpha": 79.98, "beta": 85.02, "gamma": 60.04}, "sites": [["Sc", "1a", 0, 0, 0], ["Sc", "1g", 0, 0.5, 0.5], ["Sc", "2i", 0.3324, 0.3327, 0], ["Sc", "2i", 0.3329, 0.8409, 0.4778], ["Sc", "2i", 0.3349, 0.7474, 0.7531], ["S", "2i", 0.0086, 0.7069, 0.8806], ["S", "2i", 0.0258, 0.1134, 0.6186], ["S", "2i", 0.3214, 0.4858, 0.6185], ["S", "2i", 0.3335, 0.0309, 0.8806], ["S", "2i", 0.343, 0.6171, 0.1213], ["S", "2i", 0.3467, 0.218, 0.3815]], "relaxed_in": "r²SCAN", "starting_structure": "a guess, made by putting other elements into another crystal's structure, and relaxing or resizing it with learned potentials"}, "values": {"host_band_gap_eV": 2.23, "stable_charges": [1, -1], "further_charges_may_be_stable": true, "transition_levels": [{"charges": "+1/-1", "above_valence_band_eV": 0.24, "below_conduction_band_eV": 1.99}], "formation_energy_with_fermi_level_at_valence_band_top_eV": {"+1": 1.62, "-1": 2.1}, "formation_energy_with_fermi_level_in_mid_gap_eV": 0.99, "growth_for_these_energies": {"favours_the_defect": "most", "chemical_potentials_from_elements_at_0_K_eV": {"Zn": -2.0, "Sc": -5.46}, "in_equilibrium_with": ["elemental S", "solid ZnSc₂S₄ from the Materials Project"]}}, "ground_state": {"method": "r²SCAN", "program": "our DFT code", "energy_above_hull_meV_per_atom": 12, "magnetic_order": "none"}, "notes_on_the_results": {"notes": ["Charges from +1 to −1 were calculated, in a supercell of 60 atoms whose images lie 11.1 Å apart. There, at one mean-value k-point, away from Γ, VASP relaxed twelve defect structures with PBEsol, and then, with r²SCAN, the best at each charge that the defect held. A relaxation stops, often at its first step in the second functional, once it is predicted to gain under 4 meV more in the first or 8 meV in the second, and that gain is counted. One that runs out of steps may have up to 50 meV left. The size correction (after Kumagai and Oba) uses a static permittivity of 19 to 20 by axis. Of three sites it is on the one that is lowest at a charge of −1, by 0.00 and 0.15 eV in PBEsol. Its other charges were started only there, and on another site its levels may differ. Of the five sites that Sc has, only three were calculated.", "Aligned by the mean electrostatic potential, HSE06's valence-band top lies 0.30 eV below r²SCAN's, and its conduction-band bottom 0.32 eV above r²SCAN's, whose gap is 1.61 eV with the supercell's settings. Unless it is said below, a deep level stays put while those edges move, so its depth changes by that edge's shift.", "The level (+1/−1) takes more than one electron at once, but there the charge 0 lies 0.07 eV higher with its hole self-trapped (and its self-interaction taken out), so near that a negative U isn't shown.", "At a charge of −1, it has 4 S at 2.39 Å, where Sc had 6 S at 2.56 to 2.62 Å (of which 2 S are now 3.12 Å away), and lies 0.5 Å off the site. At a charge of +1, it has 4 S at 2.27 to 2.37 Å, where Sc had 6 S at 2.56 to 2.62 Å (of which 2 S are now 3.13 to 3.75 Å away), and lies 1.1 Å off the site, and one S atom has moved 1.1 Å towards the defect's site, and two S have formed a bond of 2.12 Å.", "The following capture's numbers are only for information, and aren't settled, since one of its two states is never stable. At a charge of 0 the defect can capture an electron from the conduction-band bottom, which frees 2.06 eV. The atoms then move, by 3.8 amu^½ Å in mass-weighted distance, and give 0.46 eV to phonons, so the emission peaks at 1.59 eV. Of that relaxation, 0.17 eV is the correction for the cell's size, mostly for the ions' polarisation beyond it. The motion and its forces are only those within the cell. By the forces that set off that motion, the phonons' mean energy is 31 meV, and so the Huang–Rhys factor is 15. That makes the band 0.28 eV wide at half its height in the cold, and 0.39 eV at 300 K. The two states' parabolas cross 1.4 eV up, which is the classical barrier to capture without light. Any error in HSE06's gap passes into these energies. This capture is at the level (0/−1), 0.17 eV above the valence-band top and 2.06 eV below the conduction-band bottom. That isn't among the levels above, since the state at a charge of 0 misses being stable by 0.07 eV where it comes nearest. In that state the hole traps itself. It is shared by two S, which close from 3.58 to 3.33 Å and hold 36% and 19% of its orbital.", "With the Fermi level at the valence-band top, the formation energy is 1.93 eV at a charge of 0. By these runs that charge is never stable.", "With the Fermi level less than 0.13 eV below the conduction-band bottom its energy is below zero, so it would form until it had pushed the Fermi level back.", "The remaining notes are on the crystal's structure and ground state.", "The crystal lies 12 meV per atom above another structure of this formula, one from the Materials Project in space group Fddd."]}, "run_times": {"this_property": ["Our DFT code, r²SCAN single point (20 atoms, 24 k-points): 12 s on 4 vCPUs (AMD EPYC).", "Our DFT code, HSE06 single point with band energies (20 atoms, 30 k-points, bands at 5 k-points): 3.9 min on 32 vCPUs (AMD EPYC).", "Our DFT code, r²SCAN single point with band energies (20 atoms, 60 k-points, bands at 4 k-points): 14 s on 16 vCPUs (AMD EPYC).", "Our DFT code, r²SCAN DFPT Γ-point phonons, permittivity and Born charges with their ground state (20 atoms, 40 k-points, further k-points of its own for the field's response): 1.8 min on 16 vCPUs (AMD EPYC).", "pydefect, finite-size charge corrections, 19 runs: 2 to 5 s each on 4 vCPUs (AMD EPYC), summing to 55 s.", "Its runs, timed or not, include those on the perfect crystal, and any on an element, but not those behind its hull of competing phases."]}}